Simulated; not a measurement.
{"formula": "InGaO2", "space_group": "R-3m", "property": "surface energy and work function", "of": {"face": "(1 0 -1 1)", "termination": "half a plane of In, with O at 0.30 Å beneath it as cut"}, "method": {"name": "r²SCAN on a slab", "program": "dft", "known_error": "In our r²SCAN tests, work functions were 0.2 eV too low on average and up to 0.7 (37 faces of 16 crystals), and five elements' mean surface energies within 21% of measurement; compounds' are untested."}, "notes": ["The surface stress is rough: in our test on one face of a metal, it went from 0.8 to 1.9 N/m with the mesh and the thickness.", "The cut leaves half of one plane on each side, and a face that ends in a whole plane can have very different values.", "The cut breaks 15.2 In–In (2.99 Å), 10.2 Ga–O (2.00 Å) and 5.1 In–O (2.26 Å) bonds per nm², for the two new faces together.", "The slab is bare and stoichiometric. A learned potential (PET-OMat) chose its cut and starting positions, from which r²SCAN relaxed it. A reconstruction may have been missed, and no other thickness was tried."], "caution": "Some of these results are doubtful; see the notes after them.", "values": {"surface_energy_J_per_m2": 1.22, "work_function_eV": 4.86, "tensile_surface_stress_averaged_over_directions_N_per_m": 1.5, "outer_atoms_move_out_from_slab_middle_A": {"In": 0.68}}, "structure": {"cell": {"a": 2.988, "c": 19.594}, "sites": [["In", "3a", 0, 0, 0], ["Ga", "3b", 0, 0, 0.5], ["O", "6c", 0, 0, 0.1151]], "relaxed_in": "r²SCAN", "starting_structure": "a calculated one from the Alexandria database", "slab": {"atoms": 48, "thickness_A": 15.4, "surface_cell": {"a": 5.98, "b": 6.76, "gamma": 102.8}}}, "ground_state": {"method": "r²SCAN", "program": "dft", "energy_above_hull_meV_per_atom": 49, "magnetic_order": "none"}, "notes_on_the_results": {"notes": ["Relaxing forms new In–O bonds of 2.24 Å in place of severed ones.", "It moves In atoms by up to 1.9 Å, so the values are of a face that has rearranged, and may no longer end as it was cut.", "Another cut of this face gives 1.08 J/m², as the mean of its two sides.", "The remaining notes are on the crystal's structure and ground state.", "The ground state's bands, in r²SCAN, touch or overlap only slightly, and that functional can close a real gap."]}, "run_times": {"this_property": ["The learned potential PET-OMat, first guess at the structure, which DFT may not use (4 atoms): 9 s on 4 vCPUs (AMD EPYC).", "The learned potential PET-OMat, screening and relaxations of candidate slabs, 3 runs (at most 128 atoms): from 31 s (1 face) to 3.0 min (12 faces) on 16 vCPUs (AMD EPYC), summing to 4.9 min.", "r²SCAN relaxation in a fixed cell, 4 runs (cell with vacuum): from 17 s (24 atoms, 78 k-points, 4 steps) to 4.3 min (48 atoms, 42 k-points, 6 steps) on 16 vCPUs, summing to 8.7 min.", "r²SCAN single point, 5 runs: from 28 s (16 atoms, 209 k-points, cell with vacuum) to 2.0 min (48 atoms, 80 k-points, cell with vacuum) on 16 vCPUs (Intel Xeon), summing to 5.9 min.", "r²SCAN single point with band energies, 2 runs (cell with vacuum): 36 s (16 atoms, 209 k-points, bands at 43 k-points) and 3.1 min (48 atoms, 80 k-points, bands at 29 k-points) on 16 vCPUs (Intel Xeon).", "r²SCAN single point, 2 runs: 22 s (4 atoms, 3,952 k-points) and 60 s (8 atoms, 2,080 k-points) on 4 vCPUs.", "Together these used 6.3 vCPU-hours.", "These runs were for 4 cuts of its faces together."]}}